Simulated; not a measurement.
{"formula": "Y4MgSe7", "space_group": "Cm", "property": "large polarons", "method": {"name": "r²SCAN+rVV10, by Fröhlich's model and Feynman's solution of it, from the band masses, the Born charges and the vibrations at Γ, with the response to a field in r²SCAN", "program": "dft", "known_error": "In our tests on six simple semiconductors and halides, the electrons' coupling lay within 20% of the value that follows from measurements in five (listed by Devreese, arXiv:cond-mat/0004497) and was half of it in CuCl (whose measured phonon we took from memory), and holes, edges of d or f bands and compounds of Pb, Bi or Po weren't tested."}, "notes": ["Spin–orbit coupling is left out. Where an edge is made of the levels of Se, other than s levels, it can change that carrier's mass severalfold, and the other values change with the mass.", "Masses are in electron masses, at the polar phonons' energy from each band edge, and α is the Fröhlich coupling. The model leaves out short-range forces, which can trap a carrier whatever its α.", "Here k is in the reciprocal vectors of the cell that is given."], "caution": "Some of these results are doubtful; see the notes after them.", "structure": {"cell": {"a": 13.087, "b": 3.947, "c": 11.987, "beta": 105.2}, "sites": [["Y", "2a", 0, 0, 0], ["Y", "2a", 0.1191, 0, 0.4373], ["Y", "2a", 0.3066, 0, 0.2003], ["Y", "2a", 0.693, 0, 0.7956], ["Mg", "2a", 0.8896, 0, 0.583], ["Se", "2a", 0.0361, 0, 0.7827], ["Se", "2a", 0.2728, 0, 0.6521], ["Se", "2a", 0.3386, 0, 0.9531], ["Se", "2a", 0.507, 0, 0.5177], ["Se", "2a", 0.6611, 0, 0.056], ["Se", "2a", 0.7492, 0, 0.3647], ["Se", "2a", 0.9657, 0, 0.2215]], "relaxed_in": "r²SCAN+rVV10", "starting_structure": "a calculated one from the Alexandria database"}, "values": {"electron_frohlich_coupling": null, "electron_polaron_binding_meV": null, "electron_polaron_mass_m_e": null, "hole_frohlich_coupling": null, "hole_polaron_binding_meV": null, "hole_polaron_mass_m_e": null, "mean_longitudinal_polar_phonon_meV": null}, "ground_state": {"method": "r²SCAN+rVV10", "program": "dft", "energy_above_hull_meV_per_atom": 15, "magnetic_order": "none"}, "notes_on_the_results": {"notes": ["A polar vibration is so soft that the coupling depends on small errors in the forces. The lowest polar one lies at 18 cm⁻¹, and its kinetic energy is 70% Se and 29% Y. Adding (2.5 meV)² to the square of each vibration's energy changes the coupling by more than our limit of 8%.", "ε∞ is 7.23 and ε₀ is too large to be sure of, and 1/ε∞ − 1/ε₀, as a mean over directions, is 0.104. The longitudinal polar modes that screen most lie between 3 and 34 meV. One mean stands for them only roughly. Of all this, only ε∞ counts as a value.", "Electrons, at the zone-boundary point k = (1, 0, 0): the conductivity mass is 0.55, and α uses ⟨√m⟩² = 0.65. Summed over the polar modes, α is 2.74, and with a mean phonon of 17 meV the length √(ħ/2mω) is 18.7 Å. The polaron is bound by 47.4 meV, and its mass is 1.1. With the band's anisotropy, the coupling is taken to add to the polaron's mass as α = 3.17 would in a round band. By direction and band, the masses run from about 0.30 to 2.3 or more, so one mass stands for them only roughly. None of these numbers for the electrons counts as a value, since they rest on that soft vibration.", "Holes, at Γ: the conductivity mass is 0.53, and α uses ⟨√m⟩² = 0.68. Summed over the polar modes, α is 2.57, and with a mean phonon of 18 meV the length √(ħ/2mω) is 17.6 Å. The polaron is bound by 47.7 meV, and its mass is 1.2. With the band's anisotropy, the coupling is taken to add to the polaron's mass as α = 3.66 would in a round band. By direction and band, the masses run from about 0.23 to 2.2 or more, so one mass stands for them only roughly. None of these numbers for the holes counts as a value, since they rest on that soft vibration.", "The lowest vibration at Γ, at 18 cm⁻¹, is too near zero to tell whether the crystal would distort.", "With so narrow a calculated gap, ε∞ and a light band's mass can be far off, and the polarons' values with them.", "The remaining notes are on the crystal's structure and ground state.", "At its size, the gap in r²SCAN+rVV10 is typically 20 to 40% too narrow, by our tests, and can be under half the real one."]}, "run_times": {"this_property": ["r²SCAN+rVV10 finite-difference Γ-point phonons with their ground state, 2 runs (12 atoms): 4.5 min (80 k-points) and 22 min (400 k-points) on 16 vCPUs.", "r²SCAN DFPT permittivity and Born charges with their ground state (12 atoms, 80 k-points, further k-points of its own for the field's response): 57 s on 16 vCPUs (Intel Xeon).", "r²SCAN+rVV10 single point with band energies, 2 runs (12 atoms, 80 k-points, bands at 105 k-points): 25 to 31 s each on 16 vCPUs (Intel Xeon).", "Together these used 7.4 vCPU-hours."]}}